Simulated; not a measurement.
{"formula": "C7H7NO6Sr", "space_group": "P-1", "property": "point defect", "of": {"defect": "O vacancy", "site": ["O", "2i", 0.3518, 0.8509, 0.4703]}, "method": {"name": "r²SCAN+rVV10 supercell at one k-point, searched from several starting structures in PBEsol, corrected for its size, and set against HSE06's band edges", "program": "VASP 6.6.1, with our DFT code for the band edges and the permittivity, and pydefect 0.10.1 for the correction", "known_error": "Seven anion vacancies' levels were 0.6 eV from measured ones on average; formation energies were 0.5 eV off for Schottky and Frenkel pairs, nearly all in halides, and a like calculation of neutral oxygen vacancies was 0.8 eV off."}, "notes": ["The remaining notes are on the crystal's structure and ground state.", "The gap in r²SCAN+rVV10 is typically 20 to 30% too narrow, by our tests."], "caution": "Some of these results are doubtful; see the notes after them.", "values": {"host_band_gap_eV": 4.77, "stable_charges": [2, 0], "transition_levels": [{"charges": "+2/0", "above_valence_band_eV": 2.1, "below_conduction_band_eV": 2.67}], "formation_energy_with_fermi_level_at_valence_band_top_eV": {"+2": -3.13, "+1": -0.34, "0": 1.07}, "formation_energy_with_fermi_level_in_mid_gap_eV": 1.07, "growth_for_these_energies": {"chemical_potentials_from_elements_at_0_K_eV": {"O": -2.54}, "in_equilibrium_with": ["the phases into which the crystal would decompose, in its place", "elemental C", "solid H₂O from the Materials Project", "solid SrCO₃ from the Materials Project", "solid (NH₄)₂CO₃·H₂O from OQMD", "solid Sr(OH)₂·8H₂O from the Materials Project"]}, "opposite_growth": {"chemical_potentials_from_elements_at_0_K_eV": {"O": -2.39}, "in_equilibrium_with": ["the phases into which the crystal would decompose, in its place", "elemental C", "solid H₂O from the Materials Project", "solid (NH₄)₂CO₃·H₂O from OQMD", "solid (NH₄)₄(CO₃)(HCO₃)₂·H₂O from the Materials Project"], "adds_to_formation_energy_eV": 0.15}}, "structure": {"cell": {"a": 7.656, "b": 7.966, "c": 8.036, "alpha": 88.43, "beta": 71.37, "gamma": 72.68}, "sites": [["Sr", "2i", 0.1929, 0.151, 0.369], ["C", "2i", 0.1304, 0.872, 0.1738], ["C", "2i", 0.1762, 0.6948, 0.0844], ["C", "2i", 0.1825, 0.6757, 0.9114], ["C", "2i", 0.2108, 0.4854, 0.6554], ["C", "2i", 0.211, 0.5436, 0.1752], ["C", "2i", 0.2239, 0.5077, 0.8353], ["C", "2i", 0.2608, 0.3639, 0.9358], ["O", "2i", 0.0275, 0.9023, 0.3335], ["O", "2i", 0.1325, 0.6229, 0.5915], ["O", "2i", 0.201, 0.9846, 0.0864], ["O", "2i", 0.2743, 0.3331, 0.5788], ["O", "2i", 0.3518, 0.8509, 0.4703], ["O", "2i", 0.4445, 0.9351, 0.7574], ["N", "2i", 0.2533, 0.3809, 0.1033], ["H", "2i", 0.1478, 0.7902, 0.8385], ["H", "2i", 0.2021, 0.5553, 0.3124], ["H", "2i", 0.2924, 0.2313, 0.8803], ["H", "2i", 0.2794, 0.7664, 0.5071], ["H", "2i", 0.3558, 0.9411, 0.8785], ["H", "2i", 0.3782, 0.9192, 0.6766], ["H", "2i", 0.4899, 0.7836, 0.4284]], "relaxed_in": "r²SCAN+rVV10", "starting_structure": "a measured one from the Crystallography Open Database"}, "ground_state": {"method": "r²SCAN+rVV10", "program": "our DFT code", "energy_above_hull_meV_per_atom": 145, "magnetic_order": "none"}, "notes_on_the_results": {"notes": ["Charges from +2 to −2 were calculated, in a supercell of 88 atoms whose images lie 9.2 Å apart. There, at one mean-value k-point, away from Γ, VASP relaxed 17 defect structures with PBEsol, and then, with r²SCAN+rVV10, the best at each charge that the defect held. A relaxation stops, often at its first step in the second functional, once it is predicted to gain under 4 meV more in the first or 8 meV in the second, and that gain is counted. One that runs out of steps may have up to 50 meV left. The size correction (after Kumagai and Oba) uses a static permittivity of 3.7 to 5.4 by axis. Of three sites it is on the one that is lowest at a charge of 0, by 1.42 and 1.46 eV in PBEsol. Its other charges were started only there, and on another site its levels may differ. Of the six sites that O has, only three were calculated.", "Aligned by the mean electrostatic potential, HSE06's valence-band top lies 0.67 eV below r²SCAN+rVV10's, and its conduction-band bottom 0.45 eV above r²SCAN+rVV10's, whose gap is 3.65 eV with the supercell's settings. Unless it is said below, a deep level stays put while those edges move, so its depth changes by that edge's shift.", "The level (+2/0) takes more than one electron at once (negative U), and there the charge +1 lies 0.69 eV higher.", "At a charge of 0, its 2 nearest H (at first 0.98 Å away) move about 0.45 Å inwards, and two H have formed a bond of 0.75 Å. At a charge of +2, one O atom nearby moves 1.4 Å, to lie between two empty sites, and then has 1 H at 0.99 Å, and 4 atoms have between them formed 2 H–O bonds of 0.99 to 1.04 Å.", "By these energies the crystal can't form from H₂, N₂ and O₂ at 1000 K and 1 bar (−0.71 eV for H, −1.03 eV for N and −1.10 eV for O), so, of the growths that its competing phases allow, the one that needs the least of those gases is taken, whether or not it is the best. These energies put the crystal 145 meV per atom above its competing phases of other formulas, so it is taken as level with them, which narrows the chemical potentials' range or fixes them.", "With the Fermi level less than 1.57 eV above the valence-band top its energy is below zero, so it would form until it had pushed the Fermi level back. No growth is in equilibrium with so unstable a crystal. Its own atoms' chemical potentials are on average 0.15 eV higher than those that are used, and one element's may be many times that, which would shift the formation energies, but not the levels.", "Only the nearest neighbours are listed, so longer bonds may be left out. HSE06 often makes so wide a gap too narrow, by a few tenths of an eV or, in the widest, by over 2 eV, so levels may lie further from one edge or both than is given, and one just inside the true gap may be missed. The edges' error also passes into the formation energies of charged states, and of those with a shallow or localised carrier."]}, "run_times": {"this_property": ["Our DFT code, r²SCAN single point, 2 runs (44 atoms): 8 s (3×3×3 k-mesh) and 19 s (96 k-points) on 16 vCPUs (AMD EPYC).", "Our DFT code, r²SCAN single point with band energies, 3 runs (44 atoms, 3×3×3 k-mesh): from 11 s (bands at 15 k-points) to 22 s (bands at 124 k-points) on 16 vCPUs (AMD EPYC), summing to 50 s.", "Our DFT code, HSE06 single point with band energies (44 atoms, 12 k-points, bands at 5 k-points): 4.3 min on 16 vCPUs (Intel Xeon).", "Our DFT code, r²SCAN single point with band energies (44 atoms, 48 k-points, bands at 4 k-points): 18 s on 16 vCPUs (Intel Xeon).", "Our DFT code, r²SCAN DFPT Γ-point phonons, permittivity and Born charges with their ground state (44 atoms, 3×3×3 k-mesh, further k-points of its own for the field's response): 2.6 min on 16 vCPUs (Intel Xeon).", "pydefect, finite-size charge corrections, 14 runs: 2 to 3 s each on 4 vCPUs (AMD EPYC), summing to 31 s.", "Its runs, timed or not, include those on the perfect crystal, and any on an element, but not those behind its hull of competing phases."]}}